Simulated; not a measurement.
{"formula": "C10H12O14Y2", "space_group": "P-1", "property": "Bader charges", "method": {"name": "r²SCAN+rVV10, with Bader's analysis of the density", "program": "our DFT code", "known_error": "In our tests on over 100 crystals, our DFT code's and VASP's mean charges of an element differed by 0.01 e in the median, and by about 0.3 e at most, in perchlorates, where our DFT code's match a calculation with all the electrons."}, "notes": ["Sites are numbered by element in the order of the structure's list, and are given only where an element's atoms differ by 0.05 e or more.", "A Bader charge is not an oxidation state: in a salt it's usually smaller, and in an alloy it also counts how the atoms share the space.", "Our own script averages the atoms' charges, and gives any maximum of the density on a bond between two like atoms of a non-metal or metalloid to those atoms.", "The remaining notes are on the crystal's structure and ground state.", "The gap in r²SCAN+rVV10 is typically 20 to 30% too narrow, by our tests."], "structure": {"cell": {"a": 6.579, "b": 7.424, "c": 7.952, "alpha": 100.81, "beta": 102.55, "gamma": 100.72}, "sites": [["Y", "2i", 0.0375, 0.1162, 0.2988], ["H", "2i", 0.2061, 0.4861, 0.0632], ["H", "2i", 0.3686, 0.147, 0.0945], ["H", "2i", 0.3563, 0.6356, 0.9636], ["H", "2i", 0.4235, 0.6942, 0.3668], ["H", "2i", 0.4455, 0.4473, 0.7462], ["H", "2i", 0.5154, 0.2186, 0.291], ["C", "2i", 0.1215, 0.5371, 0.5162], ["C", "2i", 0.1485, 0.759, 0.0946], ["C", "2i", 0.2999, 0.6301, 0.0822], ["C", "2i", 0.3394, 0.1603, 0.7321], ["C", "2i", 0.4823, 0.6734, 0.2484], ["O", "2i", 0.0516, 0.7956, 0.9539], ["O", "2i", 0.12, 0.8227, 0.2433], ["O", "2i", 0.2014, 0.7018, 0.6127], ["O", "2i", 0.2029, 0.0919, 0.5814], ["O", "2i", 0.2191, 0.4288, 0.446], ["O", "2i", 0.3143, 0.0873, 0.859], ["O", "2i", 0.3664, 0.1773, 0.2192]], "relaxed_in": "r²SCAN+rVV10", "starting_structure": "a measured one from the Crystallography Open Database"}, "values": {"mean_charges_e": {"Y": 2.36, "H": 0.26, "C": 1.03, "O": -1.29}, "charges_of_unlike_sites_e": {"H1": 0.07, "H2": 0.65, "H3": 0.04, "H4": 0.1, "H5": 0.07, "H6": 0.64, "C1": 1.75, "C2": 1.71, "C3": 0.0, "C4": 1.66, "C5": 0.01, "O1": -1.33, "O2": -1.29, "O3": -1.28, "O4": -1.32, "O5": -1.27, "O6": -1.28, "O7": -1.29}, "mean_basin_volumes_Å3": {"Y": 12.1, "H": 4.4, "C": 6.4, "O": 15.5}}, "ground_state": {"method": "r²SCAN+rVV10", "program": "our DFT code", "energy_above_hull_meV_per_atom": 83, "magnetic_order": "none"}, "run_times": {"this_property": ["Our DFT code, r²SCAN+rVV10 single point with Bader charges (38 atoms, 120 k-points): 27 s on 16 vCPUs (AMD EPYC)."]}}